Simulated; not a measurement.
{"formula": "Sc(NO3)3·5H2O", "space_group": "P-1", "property": "spin–orbit splittings at the band edges", "method": {"name": "r²SCAN with spin–orbit coupling", "program": "dft", "known_error": "In our tests on 11 semiconductors with no atom heavier than tellurium, r²SCAN's split-off energies were typically 5% under the measured ones (in Carrier and Wei, arXiv:cond-mat/0403409), while its gaps are usually too narrow, and its spin splittings have had only one test against measurement (Sakano et al., arXiv:1205.3005)."}, "notes": ["The bands, and so the gap, were made self-consistent with spin–orbit coupling, with no atom moved.", "The crystal has an inversion, which with time reversal keeps every level twofold, so no band's spins are split.", "Coordinates of k are in the reciprocal axes of the conventional cell.", "The remaining notes are on the crystal's structure and ground state.", "In a crystal of molecules, the gap in r²SCAN+rVV10 was typically 35 to 45% narrower than by G₀W₀ in our tests."], "structure": {"cell": {"a": 7.963, "b": 8.459, "c": 9.187, "alpha": 85.54, "beta": 70.12, "gamma": 66.71}, "sites": [["Sc", "2i", 0.1735, 0.1996, 0.2237], ["N", "2i", 0.1671, 0.0539, 0.9747], ["N", "2i", 0.3965, 0.9241, 0.3414], ["N", "2i", 0.4716, 0.4966, 0.7743], ["H", "2i", -0.0091, 0.5706, 0.2393], ["H", "2i", 0.06, 0.157, 0.7434], ["H", "2i", 0.1111, 0.5157, 0.8342], ["H", "2i", 0.1213, 0.7119, 0.2973], ["H", "2i", 0.1388, 0.8657, 0.5616], ["H", "2i", 0.149, 0.2947, 0.5116], ["H", "2i", 0.2366, 0.7191, 0.6587], ["H", "2i", 0.3148, 0.3514, 0.3915], ["H", "2i", 0.3564, 0.3715, 0.0033], ["H", "2i", 0.5276, 0.2033, 0.0228], ["O", "2i", 0.0015, 0.4618, 0.1969], ["O", "2i", 0.0169, 0.2555, 0.683], ["O", "2i", 0.093, 0.2141, 0.0035], ["O", "2i", 0.1115, 0.791, 0.6452], ["O", "2i", 0.1692, 0.9846, 0.8625], ["O", "2i", 0.2097, 0.9832, 0.3946], ["O", "2i", 0.2048, 0.3204, 0.4034], ["O", "2i", 0.2421, 0.9657, 0.0734], ["O", "2i", 0.3096, 0.5157, 0.8757], ["O", "2i", 0.3784, 0.6166, 0.2126], ["O", "2i", 0.3913, 0.2782, 0.0735], ["O", "2i", 0.4647, -0.0017, 0.2258], ["O", "2i", 0.4758, 0.5937, 0.6642], ["O", "2i", 0.496, 0.8082, 0.3996]], "relaxed_in": "r²SCAN+rVV10", "starting_structure": "a measured one from the Crystallography Open Database"}, "values": {"r²SCAN_gap_without_the_coupling_eV": 3.85, "r²SCAN_gap_with_the_coupling_eV": 3.85, "valence_top_at": "near k = (0.25, −0.25, 0)", "conduction_bottom_at": "near k = (0.67, 0.33, 0.33)", "valence_spin_splitting_meV": 0, "valence_spin_splitting_coefficient_α_eV_Å": 0, "conduction_spin_splitting_meV": 0, "conduction_spin_splitting_coefficient_α_eV_Å": 0}, "ground_state": {"method": "r²SCAN+rVV10", "program": "dft", "energy_above_hull_meV_per_atom": 0, "magnetic_order": "none"}, "notes_on_the_results": {"notes": ["Without the coupling, neither edge is a threefold level that lies clear of the other bands, so no split-off energy is given.", "The remaining notes are on the crystal's structure and ground state.", "Its volume ends 6% smaller than in the measured structure from which it began. The calculation leaves out thermal and zero-point expansion."]}, "run_times": {"this_property": ["r²SCAN single point, 2 runs (56 atoms): 6 s (18 k-points) and 34 s (80 k-points) on 16 vCPUs.", "r²SCAN single point with band energies, 2 runs (56 atoms, 18 k-points): 24 s (bands at 53 k-points) and 40 s (bands at 107 k-points) on 16 vCPUs (Intel Xeon).", "r²SCAN+SOC single point with band energies (56 atoms, 18 k-points, with a search for the band edges over many further k-points): 17 s on 16 vCPUs (AMD EPYC).", "Together these used 32 vCPU-minutes."]}}